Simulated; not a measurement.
{"material": "amorphous SiO₂/largely crystalline HfO₂ with an oxide layer of 50% La and 50% Pa", "family": "dipole layers between amorphous silica and largely crystalline hafnia", "design": {"dopant": "La", "codopant": "Pa", "share": 50}, "added_cations_1e14_per_cm2": {"La": 3.63, "Pa": 3.63}, "method": "Learned potentials made this structure. NEP89 quenched the two films, and PET-MAD relaxed them, and then, with every mass set to 25 u, melted the middle of the stack at 5000 K, held it at 3200 K for 4.5 ps, cooled it to 1400 K in 9 ps and then to 100 K, and relaxed it. r²SCAN at 500 eV (PAW, Γ point, dipole correction) then relaxed it for up to 12 steps, towards 0.12 eV/Å. Atoms tagged 0 stayed where the potentials put them, and those tagged 2 moved as one body. The undoped stacks' and crystalline oxides' values were calculated beforehand in the DFT code, with the same PAW files. A threshold shift is the vacuum step of a blank, which is the same stack with a layer of HfO₂, less this stack's.", "check_against_measurements": "This method missed its check: for six elements, differences between mean shifts were 0.32 V off, where 0.25 was allowed and predicting no change gives 0.44. That supports a large change's direction, and not its size. The other quantities are unchecked. No measured shift was compared for Pa.", "limits": "There is no silicon channel, gate metal or fixed charge, and the layer was put at the interface by hand. The potentials have no explicit long-range electrostatics. PET-MAD's energies favour large dipoles more than r²SCAN's do, so it probably exaggerates differences between layers. The slab's free faces can set its gap. The melt's height is fixed by an assumed volume for each oxide, which the added thickness mostly repeats.", "note": "This is one small glass. Its step scatters from glass to glass by 0.6 to 1.2 V, depending on the layer, so only the mean of many is a prediction. A state's shares are as the DFT code divides it among the atoms, and another division would give other shares.", "zero_of_the_shifts": "The blank only adds HfO₂ to HfO₂, which should shift nothing, yet its vacuum step lies 0.26 ± 0.05 V from that of the stack with no layer, for an unknown cause. So the zero of these shifts is unsure by about that much, and those from the blank were mostly more negative than the measured ones.", "threshold_shift_of_all_cells_V": {"mean": -0.387, "standard_error": 0.07, "cells": 128, "mean_from_the_stack_with_no_layer": -0.122}, "r2SCAN": {"vacuum_step_hafnia_less_silica_eV": 0.16, "slab_gap_eV": 2.776, "highest_filled_state_shares": {"O": 0.95, "Si": 0.0, "Hf": 0.05, "Pa": 0.0, "La": 0.0}, "lowest_empty_state_shares": {"O": 0.11, "Si": 0.0, "Hf": 0.01, "Pa": 0.88, "La": 0.0}, "threshold_shift_V": -1.577, "largest_force_left_eV_per_angstrom": 0.858, "dopants": {"La": {"effective_coordination_number": 5.23, "oxygen_bond_angstrom": 2.408, "share_of_its_oxygens_on_Si": 0.64, "share_of_its_oxygens_on_Hf": 0.32}, "Pa": {"effective_coordination_number": 5.42, "oxygen_bond_angstrom": 2.173, "share_of_its_oxygens_on_Si": 0.32, "share_of_its_oxygens_on_Hf": 0.53}}, "Si_O_Si_bridges": 41, "oxygens_on_one_Si": 14, "O_O_bonds": 0}, "structure_from_the_learned_potentials": {"cell_angstrom": [10.5, 10.5, 30.0], "elements": "O O O O O O Si O O O O O Si Si O O Si O O Si O O Si Si O O O Si O Si Si O O O O O Si O O O Si O O Si Si Si O Si Si Si Si Si O O Si Si O O O O O Si O O Si O O O O O O O Hf O Hf Hf O Hf Hf Hf O Hf O O O O O O O Hf Hf O Hf Hf O O O O Hf O O O Hf O O O O Hf O O O O O Hf O O O Hf Hf Hf O Hf O O O Hf Hf O O O O O O O O O O Hf Hf O O O Hf O O Pa O O O O Pa O O Pa O La La O O O La La O O Pa O O O", "tags": "110111010000111101000011111101010110011010100010111110011111100110000001211121212222122121212111212211212112111221112111122221221122122221211122111111111111111111111111", "positions_angstrom": [[9.064, 4.89, 12.65], [2.178, 7.92, 11.883], [5.738, 10.232, 6.441], [2.868, 10.356, 12.995], [2.327, 7.762, 15.528], [8.466, 9.309, 10.935], [6.43, 6.566, 7.669], [4.75, 6.698, 14.235], [1.25, 0.537, 7.554], [0.655, 1.933, 5.434], [3.642, 8.702, 6.879], [6.142, 5.999, 9.191], [3.444, 3.868, 14.376], [5.241, 7.07, 10.136], [10.066, 1.281, 9.197], [10.19, 1.392, 15.121], [0.728, 7.141, 8.07], [4.392, 1.61, 10.721], [9.621, 7.134, 5.523], [8.644, 1.46, 8.408], [10.139, 5.967, 7.827], [3.02, 0.403, 5.761], [5.122, 5.83, 12.953], [9.695, 9.131, 11.974], [6.559, 9.534, 12.934], [6.797, 0.714, 11.134], [0.287, 3.839, 14.113], [10.442, 5.282, 13.446], [0.461, 9.756, 5.328], [6.922, 9.582, 11.317], [0.999, 1.764, 8.591], [4.687, 6.4, 11.487], [2.16, 6.698, 7.418], [0.966, 7.091, 9.701], [7.042, 3.17, 11.95], [4.944, 6.432, 6.955], [1.363, 0.512, 5.937], [7.847, 2.391, 9.489], [10.074, 7.59, 11.855], [7.773, 0.113, 8.182], [3.43, 0.819, 9.734], [8.379, 9.39, 6.012], [9.129, 9.524, 13.427], [7.14, 9.61, 7.069], [4.124, 10.233, 6.818], [3.674, 7.267, 7.59], [5.099, 1.628, 17.264], [10.28, 2.947, 6.418], [0.976, 6.965, 11.324], [7.675, 9.569, 14.16], [2.198, 9.53, 11.792], [7.866, 2.024, 11.077], [9.221, 1.746, 11.835], [0.056, 8.493, 7.475], [9.87, 8.713, 6.022], [8.925, 0.914, 15.971], [2.168, 1.873, 9.653], [4.522, 4.274, 13.144], [1.076, 8.985, 18.08], [7.643, 0.507, 14.946], [0.576, 9.992, 11.74], [9.252, 5.818, 6.471], [8.962, 2.128, 6.956], [5.979, 8.516, 10.539], [7.616, 4.339, 13.071], [9.746, 4.379, 5.827], [3.961, 7.389, 9.185], [6.796, 8.162, 7.732], [7.65, 5.815, 6.877], [4.055, 0.388, 8.312], [0.745, 3.134, 7.734], [2.869, 9.945, 10.384], [5.195, 6.652, 23.142], [8.63, 2.207, 16.915], [3.319, 2.578, 17.32], [8.462, 5.939, 19.213], [5.195, 2.768, 24.615], [5.266, 0.691, 19.096], [3.445, 4.064, 24.245], [1.799, 0.208, 19.174], [1.695, 2.769, 24.617], [6.946, 9.315, 24.242], [10.445, 0.285, 22.856], [6.945, 2.814, 22.66], [3.001, 2.404, 13.837], [5.198, 8.02, 24.613], [5.195, 10.461, 24.667], [0.043, 1.29, 19.03], [3.443, 2.814, 22.66], [1.673, 5.536, 19.179], [3.445, 9.315, 24.242], [9.183, 9.48, 19.975], [6.943, 4.064, 24.245], [0.028, 2.853, 20.454], [8.889, 4.197, 20.37], [1.739, 4.176, 20.738], [3.445, 0.286, 22.853], [2.396, 0.741, 17.204], [8.693, 6.651, 23.143], [10.449, 8.065, 22.656], [1.444, 5.84, 17.097], [8.724, 1.701, 20.937], [10.446, 9.312, 24.244], [1.598, 9.349, 20.669], [3.446, 5.537, 22.856], [8.84, 4.93, 17.191], [5.236, 1.603, 20.952], [1.695, 6.65, 23.14], [1.698, 1.613, 21.007], [1.738, 3.073, 16.213], [6.841, 4.544, 18.991], [8.696, 8.02, 24.614], [8.695, 10.461, 24.672], [7.091, 3.163, 20.584], [2.559, 5.154, 14.64], [3.376, 6.819, 18.87], [10.446, 2.812, 22.663], [8.624, 0.51, 18.962], [10.41, 8.101, 20.559], [3.44, 3.09, 20.663], [6.695, 7.062, 19.116], [5.196, 1.401, 23.142], [3.446, 8.064, 22.658], [1.695, 5.21, 24.668], [5.195, 5.21, 24.669], [5.147, 5.712, 19.376], [1.695, 1.401, 23.144], [8.696, 2.77, 24.618], [7.019, 1.894, 19.047], [5.159, 4.189, 20.778], [8.692, 5.21, 24.671], [6.944, 5.537, 22.855], [1.727, 6.817, 20.94], [6.949, 8.065, 22.657], [1.695, 8.019, 24.612], [6.948, 0.289, 22.855], [1.696, 10.46, 24.67], [3.322, 8.121, 20.543], [10.444, 4.064, 24.247], [6.726, 9.902, 18.58], [4.889, 6.885, 20.994], [8.818, 6.835, 20.999], [8.697, 1.402, 23.146], [10.443, 5.537, 22.857], [9.0, 10.202, 17.056], [10.48, 3.996, 16.44], [3.884, 9.716, 19.44], [0.495, 3.866, 18.61], [4.705, 8.532, 16.56], [0.585, 9.388, 15.321], [3.647, 6.397, 16.143], [3.524, 4.239, 18.65], [8.628, 7.465, 17.519], [0.179, 7.874, 16.514], [7.421, 3.699, 14.519], [5.029, 1.767, 12.722], [0.6, 1.743, 13.156], [3.347, 1.732, 19.192], [4.34, 3.694, 15.759], [7.428, 8.373, 15.165], [6.719, 3.55, 16.75], [2.873, 9.944, 15.459], [10.451, 6.628, 19.071], [0.993, 5.584, 12.174], [6.675, 8.143, 17.208], [10.295, 6.265, 14.738], [6.707, 5.648, 12.814], [5.494, 5.912, 17.126]]}, "structure_after_r2SCAN": {"cell_angstrom": [10.5, 10.5, 30.0], "elements": "O O O O O O Si O O O O O Si Si O O Si O O Si O O Si Si O O O Si O Si Si O O O O O Si O O O Si O O Si Si Si O Si Si Si Si Si O O Si Si O O O O O Si O O Si O O O O O O O Hf O Hf Hf O Hf Hf Hf O Hf O O O O O O O Hf Hf O Hf Hf O O O O Hf O O O Hf O O O O Hf O O O O O Hf O O O Hf Hf Hf O Hf O O O Hf Hf O O O O O O O O O O Hf Hf O O O Hf O O Pa O O O O Pa O O Pa O La La O O O La La O O Pa O O O", "tags": "110111010000111101000011111101010110011010100010111110011111100110000001211121212222122121212111212211212112111221112111122221221122122221211122111111111111111111111111", "positions_angstrom": [[9.01, 4.7, 12.634], [2.074, 7.751, 11.875], [5.738, 10.232, 6.441], [2.609, 10.204, 12.892], [2.287, 7.589, 15.571], [8.353, 9.182, 10.81], [6.43, 6.566, 7.669], [4.693, 6.583, 14.192], [1.25, 0.537, 7.554], [0.655, 1.933, 5.434], [3.642, 8.702, 6.879], [6.142, 5.999, 9.191], [3.449, 3.709, 14.311], [5.217, 7.039, 10.138], [10.066, 1.284, 9.195], [10.536, 0.824, 14.787], [0.728, 7.141, 8.07], [4.292, 1.269, 10.905], [9.621, 7.134, 5.523], [8.644, 1.46, 8.408], [10.139, 5.967, 7.827], [3.02, 0.403, 5.761], [5.086, 5.738, 12.903], [9.565, 8.901, 11.833], [6.481, 9.62, 12.864], [6.78, 0.69, 10.97], [0.314, 3.541, 13.971], [10.419, 5.004, 13.394], [0.461, 9.756, 5.328], [6.852, 9.578, 11.241], [0.999, 1.764, 8.591], [4.644, 6.326, 11.45], [2.16, 6.698, 7.418], [0.976, 7.012, 9.677], [6.943, 3.169, 11.762], [4.944, 6.432, 6.955], [1.363, 0.512, 5.937], [7.828, 2.444, 9.395], [9.955, 7.359, 11.714], [7.773, 0.113, 8.182], [3.376, 0.675, 9.762], [8.379, 9.39, 6.012], [8.978, 9.174, 13.281], [7.14, 9.61, 7.069], [4.124, 10.233, 6.818], [3.674, 7.267, 7.59], [5.292, 1.51, 17.199], [10.28, 2.947, 6.418], [0.901, 6.786, 11.285], [7.619, 9.468, 14.076], [2.038, 9.348, 11.68], [7.798, 2.015, 10.964], [9.137, 1.728, 11.736], [0.056, 8.493, 7.475], [9.87, 8.713, 6.022], [9.194, 0.751, 15.687], [2.161, 1.816, 9.676], [4.491, 4.194, 13.062], [1.204, 8.87, 17.798], [7.837, 0.439, 14.753], [0.424, 9.778, 11.589], [9.252, 5.818, 6.471], [8.962, 2.128, 6.956], [5.874, 8.503, 10.536], [7.51, 4.232, 12.954], [9.746, 4.379, 5.827], [3.961, 7.389, 9.185], [6.796, 8.162, 7.732], [7.65, 5.815, 6.877], [4.055, 0.388, 8.312], [0.745, 3.134, 7.734], [2.676, 9.793, 10.255], [5.359, 6.296, 23.069], [8.982, 2.233, 16.303], [3.474, 2.37, 17.239], [8.584, 5.624, 19.131], [5.358, 2.412, 24.542], [5.426, 0.441, 18.983], [3.608, 3.708, 24.172], [1.976, -0.085, 19.052], [1.859, 2.412, 24.545], [7.11, 8.959, 24.17], [10.609, -0.071, 22.784], [7.108, 2.458, 22.588], [3.045, 2.266, 13.681], [5.361, 7.664, 24.54], [5.358, 10.104, 24.594], [0.195, 0.982, 18.971], [3.606, 2.457, 22.588], [1.832, 5.224, 19.166], [3.609, 8.958, 24.17], [9.314, 9.094, 19.908], [7.106, 3.708, 24.172], [0.185, 2.529, 20.379], [9.036, 3.85, 20.264], [1.88, 3.855, 20.708], [3.609, -0.07, 22.781], [2.628, 0.519, 17.14], [8.856, 6.294, 23.07], [10.612, 7.708, 22.584], [1.622, 5.558, 17.076], [8.872, 1.35, 20.859], [10.609, 8.956, 24.171], [1.733, 8.988, 20.473], [3.61, 5.18, 22.783], [9.04, 4.745, 17.173], [5.471, 1.275, 20.84], [1.858, 6.294, 23.068], [1.873, 1.277, 20.922], [1.864, 2.748, 16.102], [6.978, 4.231, 18.906], [8.859, 7.663, 24.541], [8.858, 10.105, 24.599], [7.239, 2.816, 20.494], [2.534, 4.958, 14.636], [3.498, 6.549, 18.806], [10.609, 2.456, 22.59], [8.786, 0.162, 18.948], [10.554, 7.764, 20.535], [3.571, 2.776, 20.608], [6.828, 6.724, 19.086], [5.36, 1.045, 23.07], [3.61, 7.707, 22.586], [1.858, 4.854, 24.596], [5.358, 4.854, 24.597], [5.276, 5.385, 19.308], [1.858, 1.044, 23.072], [8.86, 2.413, 24.545], [7.256, 1.609, 18.881], [5.314, 3.847, 20.691], [8.855, 4.854, 24.598], [7.107, 5.18, 22.783], [1.876, 6.484, 20.883], [7.112, 7.709, 22.585], [1.858, 7.662, 24.539], [7.111, -0.068, 22.782], [1.859, 10.103, 24.598], [3.488, 7.824, 20.473], [10.608, 3.708, 24.174], [6.863, 9.608, 18.506], [5.022, 6.542, 20.921], [9.0, 6.458, 20.928], [8.86, 1.045, 23.073], [10.606, 5.18, 22.784], [9.122, 10.266, 16.962], [10.702, 3.836, 16.353], [4.068, 9.447, 19.417], [0.673, 3.577, 18.545], [4.735, 8.229, 16.647], [0.071, 8.721, 15.207], [3.684, 6.265, 16.109], [3.634, 3.982, 18.618], [8.649, 7.27, 17.467], [0.192, 7.396, 16.612], [7.15, 3.457, 14.298], [5.19, 1.699, 12.834], [0.68, 1.69, 12.735], [3.527, 1.465, 19.106], [4.408, 3.484, 15.643], [7.206, 8.377, 15.14], [6.882, 3.328, 16.633], [2.11, 9.862, 15.303], [10.612, 6.408, 18.945], [0.929, 5.384, 12.105], [6.677, 7.858, 17.203], [10.307, 5.856, 14.769], [6.687, 5.609, 12.761], [5.606, 5.706, 17.031]]}, "run_times": ["melt and quench of 2 cells with the learned potential PET-MAD, 64 runs (168 atoms): 1,933 to 6,230 s each on 4 vCPUs (AMD EPYC, Intel Xeon).", "r²SCAN relaxation, 128 runs (168 atoms): 371 to 2,107 s each on 16 vCPUs (AMD EPYC, Intel Xeon).", "HSE06 single point, 4 runs (168 atoms): 621 to 896 s each on 16 vCPUs (AMD EPYC, Intel Xeon)."]}